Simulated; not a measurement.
{"formula": "AlSb", "space_group": "P6_3mc", "property": "second-order optical susceptibility", "method": {"name": "r²SCAN perturbation theory to third order, for the electrons at low frequency with the ions held, on the structure from r²SCAN+rVV10", "program": "The DFT code, with our own scripts for the figures over directions", "known_error": "In our tests on CdTe, ZnGeP₂, GaAs and ZnO, whose gaps in r²SCAN are under 1.5 eV, the largest entries were 1.2, 1.2, 1.35 and 3.2 times those measured with infrared light (ZnO's by Zu et al., arXiv:2304.14532), and a smaller entry was far rougher."}, "notes": ["The response has local fields but no excitons, and keeps r²SCAN's own gap, which is about 1.4 eV on its k-mesh, though a mesh can miss the band edges.", "d is half of χ⁽²⁾, in Voigt's notation with x along a and z along c. Symmetry, and Kleinman's at low frequency, gives the entries that aren't listed, and all change sign in the inverted crystal.", "A powder's d is Kurtz and Perry's root mean square over orientations, which ignores phase matching. The largest d is a size, without its sign.", "The values leave out spin–orbit coupling.", "The remaining notes are on the crystal's structure and ground state.", "The gap in r²SCAN+rVV10 is typically 20 to 30% too narrow, by our tests.", "With spin–orbit coupling a gap in r²SCAN+rVV10 is usually too narrow, so it needn't be nearer the real one than the gap without."], "structure": {"cell": {"a": 4.339, "c": 7.156}, "sites": [["Al", "2b", "1/3", "2/3", 0], ["Sb", "2b", "1/3", "2/3", 0.3736]], "relaxed_in": "r²SCAN+rVV10", "starting_structure": "a calculated one from the Materials Project"}, "values": {"powder_d_pm_per_V": 32.2, "largest_d_with_pump_and_harmonic_polarised_alike_pm_per_V": 72.5, "light_polarised_for_that_d": "along c", "d_pm_per_V": {"d33": 72.5, "d31": -22.5}, "refractive_indices_for_light_polarised": {"across c": 3.139, "along c": 3.208}, "miller_ratio_pm_per_V": 0.044}, "measured": ["Measured on AlSb (F-43m): refractive index 3.2 (optical region).", "Measured on AlSb (zincblende, F-43m): refractive index 3.4 (300 K).", "Measured on AlSb (cubic, F-43m): refractive index 3.2 (at 5000 nm).", "Measured on AlSb (F-43m): refractive index 3.14 (high-frequency optical limit)."], "ground_state": {"method": "r²SCAN+rVV10", "program": "dft", "energy_above_hull_meV_per_atom": 7, "magnetic_order": "none"}, "notes_on_the_results": {"notes": ["Miller's ratio is the powder's d over the cube of the mean linear susceptibility. The run bounds its own numerical error at 0.10 pm/V in an entry of d.", "The remaining notes are on the crystal's structure and ground state.", "The crystal lies 7 meV per atom above another structure of this formula, a measured one (COD 9008832) in space group F-43m."]}, "run_times": {"this_property": ["r²SCAN DFPT Raman tensors and χ⁽²⁾ with their ground state (4 atoms, 144 k-points, 1,764-point k-mesh for the density and further k-points of its own for the field's response): 1.9 min on 16 vCPUs (AMD EPYC)."]}}